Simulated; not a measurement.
{"formula": "ZnCr2O4", "space_group": "Fd-3m", "property": "the electronic and static permittivities, Born charges and optical vibrations at Γ", "method": {"name": "the dielectric response, starting from the crystal as relaxed in r²SCAN", "program": "our DFT code", "run_in": "PBEsol+U", "as_run": ["Perturbation theory here doesn't take r²SCAN with spin, so the crystal was relaxed again in PBEsol+U, with a U of 2.8 eV on Cr. Its cell is then 0.1% smaller, and its gap on the k-mesh is 2.73 eV."], "in_general": "Perturbation theory gives the electronic permittivity and Born charges, without dispersion corrections. Where it can't take the ground state's functional, the crystal is relaxed in another. Harmonic vibrations give the ions' part. Against measurements, r²SCAN's electronic permittivity was typically 5% off (HSE06's 2%), at worst 31% high or 66% low, and the top frequency 3%. Across 120 crystals, r²SCAN's static permittivity was typically 4% off below 20, and 21% above. Our DFT code gives the electrons' response and force constants. A repeat uses VASP. Our own scripts take slopes where VASP gives only forces or Berry phases, impose symmetry and sum rules, find the modes, and apply Gonze and Lee's formulas.", "caveats": ["In our tests on other crystals, without a U, PBEsol's electronic permittivity was typically 10% above measurement, and more at narrow gaps."]}, "notes": ["Our DFT code calculated the response to a field and the vibrations at Γ by perturbation theory in PBEsol+U, for the relaxed crystal, in its magnetic order and averaged over that order's domains."], "values": {"electronic_permittivity": 5.23, "static_permittivity": 9.9, "refractive_index": 2.287, "birefringence": 0, "lowest_optical_vibration_at_Γ_in_cm⁻¹": 178, "highest_vibration_at_Γ_without_the_longitudinal_shift_in_cm⁻¹": 665, "highest_vibration_at_Γ_with_the_longitudinal_shift_in_cm⁻¹": 686}, "structure": {"origin_choice": 2, "cell": {"a": 8.316}, "sites": [["Zn", "8a", 0.125, 0.125, 0.125], ["Cr", "16d", 0.5, 0.5, 0.5], ["O", "32e", 0.2612, 0.2612, 0.2612]], "relaxed_in": "r²SCAN", "starting_structure": "a measured one from the Crystallography Open Database"}, "notes_on_the_results": {"notes": ["Perturbation theory here doesn't take r²SCAN with spin, so the crystal was relaxed again in PBEsol+U, with a U of 2.8 eV on Cr. Its cell is then 0.1% smaller, and its gap on the k-mesh is 2.73 eV. In our tests on other crystals, without a U, PBEsol's electronic permittivity was typically 10% above measurement, and more at narrow gaps.", "Electronic permittivity ε∞, with the ions held: 5.23. Well below the gap and above the vibrations, the mean gives a refractive index of 2.287.", "Born charges in e, as means over directions: Zn +2.30, Cr +2.89 (principal values +2.29, +2.29 and +4.10), O −2.02.", "Static permittivity, with the ions free and the cell held: 9.85. Of the 4.62 that the ions add to the mean, 2.99 comes from the vibration at 495 cm⁻¹ (kinetic energy 66% O and 34% Cr), 0.79 from that at 181 cm⁻¹ (56% Zn, 29% Cr and 14% O) and 0.55 from that at 601 cm⁻¹ (77% O and 23% Cr). The polar vibrations' mean frequency, weighted by what each adds and taken over inverse squares, is 339 cm⁻¹.", "Optical vibrations at Γ, without the longitudinal shift, in cm⁻¹: 178 (×3), 181* (×3), 203 (×3), 307 (×2), 355* (×3), 431 (×3), 444, 450 (×2), 463 (×3), 480 (×2), 495* (×3), 498 (×3), 588 (×3), 601* (×3), 640, 665. Those marked * are infrared-active. The lowest one's kinetic energy is 95% Zn, and the highest one's 100% O. With the field that a long polar wave brings, the highest frequency in any direction is 686 cm⁻¹, and that vibration's kinetic energy is 72% O and 26% Cr."]}, "run_times": {"this_calculation": ["Our DFT code, PBEsol+U single point, 2 runs (28 atoms, spin-polarised): 74 s (36 k-points) and 3.1 min (150 k-points) on 4 vCPUs (Intel Xeon).", "Our DFT code, PBEsol+U relaxation (28 atoms, 36 k-points, spin-polarised, 4 steps): 48 s on 16 vCPUs (Intel Xeon).", "Our DFT code, PBEsol+U single point with band energies, 3 runs (28 atoms, 150 k-points, spin-polarised): from 32 s (bands at 34 k-points) to 70 s (bands at 65 k-points) on 16 vCPUs, summing to 2.4 min.", "Our DFT code, PBEsol+U DFPT Γ-point phonons, permittivity and Born charges with their ground state (28 atoms, 64 k-points, spin-polarised): 31 min on 16 vCPUs (Intel Xeon).", "Together these used 9.3 vCPU-hours."]}}